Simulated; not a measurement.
{"formula": "RuBi4", "space_group": "P4/nbm", "property": "Mössbauer parameters", "of": {"nucleus": "99Ru"}, "method": {"name": "r²SCAN+rVV10", "program": "dft", "known_error": "In our tests its isomer shifts missed 11 measured ones by 0.06 mm/s on average, of a range of 1.9."}, "notes": ["The parameters are for atoms at rest. Velocities are for the γ ray of 89.4 keV. The coupling is eQVzz, for the excited level's tabulated quadrupole moment Q of +231 mb (Stone, IAEA, INDC(NDS)-0833, 2021).", "The isomer shift is against Ru metal, from the density at the nucleus by a straight line that is fitted to the measured shifts of 11 sites. Four of those are complex ions, which we calculated in salts of our own choice. We haven't compared this nucleus's calculated couplings with measured ones.", "Spin–orbit coupling is left out, which can move the gradients at and beside Bi. In our tests it moved some heavy elements' by next to nothing, and Bi's in Bi₂Se₃ by over half."], "caution": "Some of these results are doubtful; see the notes after them.", "structure": {"origin_choice": 2, "cell": {"a": 6.65, "c": 5.998}, "sites": [["Ru", "2a", 0.25, 0.25, 0], ["Bi", "8m", 0.0776, 0.9224, 0.2452]], "relaxed_in": "r²SCAN+rVV10", "starting_structure": "a calculated one, made by putting other elements into a structure from the Materials Project or the Crystallography Open Database and relaxing it with the learned potential PET-OMat"}, "values": {"sites": {"Ru": {"isomer_shift_mm_per_s": -0.69, "quadrupole_coupling_mm_per_s": -0.23, "Vzz_1e21_V_per_m2": -3.0, "asymmetry": 0, "Vzz_axis": "along c"}}}, "ground_state": {"method": "r²SCAN+rVV10", "program": "dft", "energy_above_hull_meV_per_atom": 77, "magnetic_order": "none"}, "notes_on_the_results": {"notes": ["At Ru, a coarser mesh of k-points changes the quadrupole coupling by 0.01 mm/s.", "By Löwdin's projections, Ru's d orbitals hold 7.60 electrons, and dxy + dx²−y² − (dxz + dyz)/2 − dz² is −0.24, with z along the axis of Vzz. These counts move charge from anions to cations, so they compare only between sites with like neighbours, and to about 0.03 electron. A positive imbalance makes Vzz more positive, but uneven p orbitals, which aren't counted, often outweigh it."]}, "run_times": {"this_property": ["r²SCAN+rVV10 single point with electric field gradients, 2 runs (10 atoms): 12 s (686 k-points) and 17 s (1,458 k-points) on 16 vCPUs (AMD EPYC).", "r²SCAN+rVV10 single point (10 atoms, 320 k-points): 34 s on 4 vCPUs (AMD EPYC).", "Together these used 10 vCPU-minutes."]}}